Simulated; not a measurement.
{"formula": "Zn4P6ON12", "space_group": "I-43m", "property": "vacancy", "of": {"defect": "Zn vacancy", "charge": 0}, "method": {"name": "r²SCAN supercell, relaxed in a fixed cell", "program": "dft", "known_error": "In 25 pure metals the vacancy's energy was 0.3 eV from the measured one on average and up to 1.1 eV off, and five vacancies other than O's in compounds with a gap were 0.2 to 1.1 eV too low; no alloy or metallic compound was checked, and of magnetic compounds only two oxides, whose O vacancies were 0.3 and 0.9 eV too high."}, "notes": ["It is in a supercell of 92 atoms that repeats every 11.3 Å.", "In the compound the chemical potential of Zn is at most its element's, and wherever it is lower, the vacancy costs less by as much.", "Only the neutral defect was calculated, though in a crystal with a gap a charged one may cost less.", "The remaining notes are on the crystal's structure and ground state.", "The gap in r²SCAN is typically 20 to 30% too narrow, by our tests."], "caution": "Some of these results are doubtful; see the notes after them.", "structure": {"cell": {"a": 8.023}, "sites": [["Zn", "8c", 0.1483, 0.1483, 0.1483], ["P", "12d", 0.25, 0.5, 0], ["O", "2a", 0, 0, 0], ["N", "24g", 0.1374, 0.1374, 0.4015]], "relaxed_in": "r²SCAN", "starting_structure": "a calculated one from the Materials Project"}, "values": {"formation_energy_with_its_atom_put_in_its_element_eV": 5.54, "the_same_with_no_atom_moved_eV": 6.3, "element_as": "hcp Zn (space group P6_3/mmc)", "change_of_net_moment_muB": 2.0}, "ground_state": {"method": "r²SCAN", "program": "dft", "energy_above_hull_meV_per_atom": 0, "magnetic_order": "none"}, "notes_on_the_results": {"notes": ["Relaxing moves the nearest atoms: 3 N by 0.05 Å outwards; 1 O by 0.47 Å outwards.", "The crystal's gap in r²SCAN is 3.52 eV, and the vacancy leaves 2.0 empty states about 0.2 eV above the valence band.", "Many real oxides, nitrides and halides trap a hole on one or two anions beside a cation's vacancy, and a functional without exact exchange tends to spread it. So such a vacancy's empty levels may lie much deeper in the gap, and nothing here shows that it is a shallow acceptor.", "A learned potential (PET-OMat) gave DFT its first guess, and found no other low minimum by pushing the atoms around this vacancy. From the undistorted crystal, DFT reached the same energy. Two further starting structures for DFT had a new bond between two of the vacancy's anions. Those gave no clearly lower form."]}, "run_times": {"this_property": ["The learned potential PET-OMat, relaxations of a supercell with a vacancy (91 atoms, 1 defect position): 80 s on 16 vCPUs (AMD EPYC).", "r²SCAN relaxation in a fixed cell, 9 runs (2×2×2 k-mesh): from 20 s (92 atoms, 5 steps) to 68 s (91 atoms, 12 steps) on 16 vCPUs (AMD EPYC), summing to 5.9 min.", "r²SCAN single point, 18 runs (91 atoms, spin-polarised): from 20 s to 84 s (both of those: 2×2×2 k-mesh) on 16 vCPUs, summing to 11 min.", "r²SCAN single point (23 atoms, 4×4×4 k-mesh): 12 s on 4 vCPUs (AMD EPYC).", "r²SCAN single point (23 atoms, 32 k-points): 6 s on 4 vCPUs (Intel Xeon 6975P-C).", "Together these used 5.0 vCPU-hours.", "Its runs, timed or not, include those on the perfect crystal, but not any shared ones behind its element's energy."]}}